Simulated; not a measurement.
{"formula": "Li2AgSb", "space_group": "F-43m", "property": "surface energy and band edges", "of": {"face": "(3 3 1)", "terminations": ["half a plane of Li, with Li at 0.38 Å and Sb at 0.76 Å beneath it as cut", "half a plane of Li, with Ag at 0.38 Å beneath it as cut"]}, "method": {"name": "r²SCAN on a slab, with HSE06 for the band edges that are marked so", "program": "dft", "known_error": "In our tests on ten faces, ionisation energies were on average 0.4 eV off in HSE06 and 0.8 in r²SCAN, and up to 1.1 and 1.7 too low (MgO), and seven faces' affinities 0.3 and 0.4 eV off on average, and up to 0.9 and 1.2; the surface energy is untested."}, "notes": ["The band edges are the crystal's own, and leave out the face's states in the gap, which either side may hold.", "The cut leaves half of one plane on each side, and a face that ends in a whole plane can have very different values.", "The slab's two sides differ, so its energy and stress are their means, and any pair of numbers is in the order of the terminations.", "The slab is bare and stoichiometric. A learned potential (PET-OMat) chose its cut and starting positions, from which r²SCAN relaxed it, with its middle held. A reconstruction may have been missed.", "The remaining notes are on the crystal's structure and ground state.", "With spin–orbit coupling a gap in r²SCAN is usually too narrow, so it needn't be nearer the real one than the gap without."], "caution": "Some of these results are doubtful; see the notes after them.", "values": {"mean_surface_energy_J_per_m2": 0.53, "ionisation_energy_eV": [3.29, 3.42], "electron_affinity_eV": [2.63, 2.76], "ionisation_energy_hse06_eV": [3.42, 3.51], "electron_affinity_hse06_eV": [2.58, 2.67], "empty_surface_states_below_conduction_bottom_eV": 0.21, "mean_tensile_surface_stress_averaged_over_directions_N_per_m": 0.3, "outer_atoms_move_out_from_slab_middle_A": [{"Li": -0.39}, {"Li": -0.38}]}, "structure": {"cell": {"a": 6.615}, "sites": [["Li", "4a", 0, 0, 0], ["Li", "4c", 0.25, 0.25, 0.25], ["Ag", "4b", 0.5, 0.5, 0.5], ["Sb", "4d", 0.75, 0.75, 0.75]], "relaxed_in": "r²SCAN", "starting_structure": "a measured one from the Crystallography Open Database", "slab": {"atoms": 88, "thickness_A": 16.7, "surface_cell": {"a": 9.36, "b": 10.46, "gamma": 77.1}}}, "ground_state": {"method": "r²SCAN", "program": "dft", "energy_above_hull_meV_per_atom": 0, "magnetic_order": "none"}, "notes_on_the_results": {"notes": ["Relaxing forms new Li–Li bonds of 3.09 Å in place of severed ones.", "It moves Li atoms by up to 2.4 Å, so the values are of a face that has rearranged, and may no longer end as it was cut.", "The cut breaks 6.3 Ag–Sb (2.86 Å) and 6.3 Li–Sb (2.86 Å) bonds per nm², besides 23.1 Li–Ag (2.86 to 3.31 Å), 14.7 Li–Sb (3.31 Å) and 8.4 Li–Li (2.86 Å) contacts, for the two new faces together.", "The values leave out spin–orbit coupling, which takes the crystal's gap from 0.66 to 0.50 eV, and can move both band edges.", "Another cut of this face, which the learned potential puts about as low or lower, wasn't calculated to the end or failed a check.", "The remaining notes are on the crystal's structure and ground state.", "Learned potentials relaxed some other structures of this formula and put them higher, and DFT didn't calculate them, so one may still be lower.", "Without spin–orbit coupling, a narrow gap in r²SCAN of a compound of Sb, Te, Hg or Tl can be too wide as well as too narrow."]}, "run_times": {"this_property": ["The learned potential PET-OMat, first guess at the structure, which DFT may not use (4 atoms): 6 s on 4 vCPUs (AMD EPYC).", "The learned potential PET-OMat, screening and relaxations of candidate slabs, 3 runs (at most 128 atoms): from 31 s (1 face) to 2.3 min (8 faces) on 16 vCPUs (AMD EPYC), summing to 3.8 min.", "r²SCAN relaxation in a fixed cell, 6 runs (cell with vacuum): from 25 s (28 atoms, 20 k-points, 4 steps) to 3.3 min (88 atoms, 9 k-points, 5 steps) on 16 vCPUs (Intel Xeon), summing to 7.5 min.", "r²SCAN single point, 9 runs: from 11 s (4 atoms, 324 k-points) to 73 s (28 atoms, 30 k-points, cell with vacuum) on 4 vCPUs (Intel Xeon), summing to 4.9 min.", "r²SCAN single point, 16 runs: from 22 s (24 atoms, 144 k-points, cell with vacuum) to 6.9 min (88 atoms, 36 k-points, cell with vacuum) on 16 vCPUs (Intel Xeon), summing to 22 min.", "r²SCAN single point with band energies, 3 runs (cell with vacuum): from 80 s (40 atoms, 30 k-points, bands at 22 k-points) to 2.7 min (48 atoms, 24 k-points, bands at 22 k-points) on 16 vCPUs, summing to 6.0 min.", "r²SCAN single point with band energies (4 atoms, 6×6×6 k-mesh, bands at 1 k-point): 6 s on 4 vCPUs (Intel Xeon).", "HSE06 single point with band energies (4 atoms, 6×6×6 k-mesh, bands at 1 k-point): 11 s on 16 vCPUs (AMD EPYC).", "HSE06 single point, 2 runs (cell with vacuum): 45 s (28 atoms, 12 k-points) and 3.9 min (56 atoms, 4 k-points) on 16 vCPUs (Intel Xeon).", "Together these used 12 vCPU-hours.", "These runs were for 5 cuts of its faces together."]}}